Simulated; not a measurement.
{"formula": "Mg2B2O5", "space_group": "P2_1/c", "property": "quasiparticle band gap", "method": {"name": "G₀W₀ from r²SCAN, without phonons or spin–orbit coupling", "program": "dft", "known_error": "In our tests on 11 crystals to which it gave over 7 eV, G₀W₀ from r²SCAN missed the measured band gap by 0.45 eV on average and by up to 0.9, and was too wide in all five oxides and too narrow in three of four fluorides."}, "notes": ["Excitons absorb light below this gap: by some tens of meV in a covalent semiconductor, by up to several tenths of an eV in an oxide, and by 1 to 4 eV where molecular ions or separate groups, such as NO₂⁻ or VO₄³⁻, hold them.", "The DFT code gives the quasiparticle levels, and our own scripts extrapolate them in plane waves and k-points and interpolate them onto a denser mesh of k-points.", "Coordinates of k are in the reciprocal axes of the conventional cell."], "caution": "Some of these results are doubtful; see the notes after them.", "values": {"band_gap_eV": 8.94, "gap_type": "indirect, but nearly direct", "valence_top_at": "zone-boundary point k = (0.5, 0, 0)", "conduction_bottom_at": "Γ", "least_direct_gap_eV": 8.98, "least_direct_gap_at": "Γ", "numerical_error_eV": 0.1, "quasiparticle_weight_at_valence_top": 0.81, "quasiparticle_weight_at_conduction_bottom": 0.87, "gap_between_the_same_states_in_r²SCAN_eV": 6.12, "gap_between_the_same_states_with_bare_exchange_eV": 16.2}, "structure": {"cell": {"a": 9.19, "b": 3.112, "c": 12.324, "beta": 104.39}, "sites": [["Mg", "4e", 0.1026, 0.2138, 0.1863], ["Mg", "4e", 0.3546, 0.707, 0.1049], ["B", "4e", 0.1693, 0.1531, 0.4396], ["B", "4e", 0.3569, 0.7254, 0.8407], ["O", "4e", 0.0538, 0.213, 0.3478], ["O", "4e", 0.1801, 0.2218, 0.0465], ["O", "4e", 0.2584, 0.7242, 0.2384], ["O", "4e", 0.3004, 0.5744, 0.9307], ["O", "4e", 0.4952, 0.198, 0.1374]], "relaxed_in": "r²SCAN", "starting_structure": "a measured one from the Crystallography Open Database"}, "ground_state": {"method": "r²SCAN", "program": "dft", "energy_above_hull_meV_per_atom": 0, "band_gap_eV": 6.11, "magnetic_order": "none"}, "notes_on_the_results": {"notes": ["Other k-points, in another valley or along a flat band, lie so near an edge in energy that whether the gap is direct is too close to tell. Taken at face value, the valence band is about as high at a point near k = (0.5, 0.12, 0) as at the zone-boundary point k = (0.5, 0, 0).", "In r²SCAN the valence-band top is at a point near k = (0.49, 0.17, 0.05), where G₀W₀'s band is too near its own top to tell which is higher.", "On 24 k-points, with the screening and the empty bands cut off at 100 eV, G₀W₀'s gap is an unconverged 8.28 eV. Extrapolating the mesh, from 6 and 24 points, changes that by 0.00 eV. Extrapolating the basis, by runs with harder PAW files and cutoffs of up to 260 eV on a coarser mesh, and by a remainder that is fitted to higher cutoffs in small cells, changes it by +0.65 eV. The numerical error is about ±0.10 eV, mostly from the basis.", "Leaving out phonons usually makes so wide a gap wider than the real one, but G₀W₀ itself can fall short here, and the two errors then partly cancel: against measured gaps with the phonons' narrowing removed, G₀W₀ from r²SCAN was 0.3 eV too narrow in MgO and 0.9 in LiF."]}, "run_times": {"this_property": ["G₀W₀@r²SCAN quasiparticle energies with their ground state, 3 runs (36 atoms): from 15 s (3 k-points, 887 bands, 100 eV screening cutoff) to 42 s (3 k-points, 946 bands, 105 eV screening cutoff) on 4 vCPUs (AMD EPYC), summing to 91 s.", "G₀W₀@r²SCAN quasiparticle energies with their ground state, 2 runs (36 atoms): 35 s (24 k-points, 887 bands, 100 eV screening cutoff) and 42 s (3 k-points, 3,362 bands, 260 eV screening cutoff) on 60 vCPUs (Intel Xeon).", "G₀W₀@r²SCAN quasiparticle energies with their ground state (36 atoms, 3 k-points, 1,755 bands, 165 eV screening cutoff): 23 s on 16 vCPUs (AMD EPYC).", "r²SCAN single point with band energies (36 atoms, 30 k-points, bands at 8 k-points): 6 s on 16 vCPUs (AMD EPYC).", "Together these used 91 vCPU-minutes."]}}